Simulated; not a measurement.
{"formula": "HoNbO4", "space_group": "C2/c", "property": "dielectric response", "method": {"name": "r²SCAN perturbation theory, at 0 K", "program": "our DFT code", "known_error": "In our tests against measurements, in r²SCAN, electronic permittivities under 5, in transition metals' compounds, were typically 10% off (4 crystals), and static ones under 20 were 4% off (85, mostly measured at room temperature); in oxides with 4f in the core, three electronic ones were within 7% and four static ones under 30 were 1 to 22% off."}, "notes": ["The indices and the reflectance, at normal incidence, hold well below the gap and above the vibrations, and the polarisability is by Clausius and Mossotti's relation. A single permittivity is a mean over directions, and the single index and the reflectance follow from the mean electronic permittivity. The principal indices are listed lowest first, and the birefringence is their spread.", "Tensors have x along a and y in the plane of a and b, and a Born tensor is that of the atom at its site's listed position, with a row for each direction of the field. An element's sites are numbered in the structure's order.", "The listed frequencies are harmonic, at Γ and transverse, with each degenerate set given once. Stability away from Γ wasn't calculated.", "The remaining notes are on the crystal's structure and ground state.", "Ho is calculated as trivalent, with its 4f electrons held in the core, so their moment and levels are left out. Its PAW file is pslibrary's, regenerated with an added f projector that was set by agreement with VASP.", "The gap in r²SCAN is usually too narrow, but the 4f levels that are left out, above all Pr's and Tb's, can really lie inside a wide gap, and make the real one narrower still."], "structure": {"cell": {"a": 7.057, "b": 10.915, "c": 5.078, "beta": 131.96}, "sites": [["Ho", "4e", 0, 0.1283, 0.25], ["Nb", "4e", 0, 0.6088, 0.25], ["O", "8f", 0.162, 0.2888, 0.662], ["O", "8f", 0.2484, 0.4677, 0.2034]], "relaxed_in": "r²SCAN", "starting_structure": "a calculated one from the Materials Project"}, "values": {"static_permittivity": 19.4, "electronic_permittivity": 4.51, "ionic_permittivity": 14.9, "refractive_index": 2.12, "principal_refractive_indices": [2.077, 2.097, 2.192], "birefringence": 0.115, "reflectance_below_the_gap": 0.129, "electronic_polarisability_Å3_per_formula_unit": 9.36, "static_permittivity_tensor": [[24.6, 0, -6.3], [0, 13.4, 0], [-6.3, 0, 20.3]], "electronic_permittivity_tensor": [[4.63, 0, -0.2], [0, 4.32, 0], [-0.2, 0, 4.58]], "born_charges_e": [{"site": "Ho", "mean": 4.28, "tensor": [[4.51, 0, -0.11], [0, 3.92, 0], [0.38, 0, 4.41]]}, {"site": "Nb", "mean": 5.47, "tensor": [[5.65, 0, -0.5], [0, 5.25, 0], [-1.05, 0, 5.51]]}, {"site": "O1", "mean": -2.43, "tensor": [[-3.3, 0.96, 0.34], [0.95, -2.45, -0.5], [0.39, -0.39, -1.53]]}, {"site": "O2", "mean": -2.45, "tensor": [[-1.78, 0.1, -0.04], [-0.03, -2.13, -0.66], [-0.06, -0.68, -3.43]]}], "infrared_active_frequencies_cm-1": [151, 152, 170, 186, 199, 239, 286, 343, 383, 451, 544, 586, 633, 660, 792], "permittivity_that_each_adds": [6.04, 0.14, 1.68, 0.52, 0.76, 1.81, 0.03, 0.62, 0.47, 0.52, 0.05, 1.02, 0.45, 0.75, 0.03], "other_optical_frequencies_cm-1": [118, 120, 127, 181, 193, 222, 242, 328, 335, 341, 383, 427, 441, 469, 668, 689, 707, 813], "highest_polar_longitudinal_frequency_cm-1": 845}, "measured": ["The measured highest Raman-active phonon that isn't an LO mode is 814 cm⁻¹, at room temperature, by Raman scattering, on a polycrystal (Garg et al., arXiv:1912.07268, 2019).", "A measured frequency includes anharmonicity, which a harmonic one leaves out, and a mode that the measurement doesn't see can lie higher.", "Measured: highest zone-centre phonon 814 cm⁻¹ (fergusonite, monoclinic, powder, Raman)."], "ground_state": {"method": "r²SCAN", "program": "our DFT code", "energy_above_hull_meV_per_atom": 0, "magnetic_order_without_4f_moments": "none"}, "notes_on_the_results": {"notes": ["Of the 14.9 that the ions add to the mean permittivity, 6.04 comes from the vibration at 151 cm⁻¹ (kinetic energy 85% O and 11% Nb), 1.81 from that at 239 cm⁻¹ (90% O) and 1.68 from that at 170 cm⁻¹ (90% O). The polar vibrations' mean frequency, weighted by what each adds and taken over inverse squares, is 190 cm⁻¹.", "The lowest optical vibration's kinetic energy is 83% Ho and 14% Nb, and the highest one's 96% O.", "The structure's symmetry forbids piezoelectricity."]}, "run_times": {"this_property": ["Our DFT code, r²SCAN DFPT Γ-point phonons, permittivity and Born charges with their ground state (12 atoms, 75 k-points, 144-point k-mesh for the field's response in a reduced basis, 672-point k-mesh for the sum of the electric susceptibility): 14 min on 4 vCPUs (Intel Xeon 6975P-C)."]}}